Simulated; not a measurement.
{"series": "Core levels of the products of the adsorption of AlH3(NMe3) on the close-packed faces of bare metals", "what_changes": "the metal", "about": "These values are gathered from the members' own records, and the series may have further members that aren't given here. A pair of members is compared in the methods that have both. The methods disagree on it if two put it in opposite orders, each by more than any stated margin, and it's otherwise too close to tell if one is within that margin. Signs are counted likewise. A percentage is null where the mean size is within the margin. Agreement between methods doesn't show that they're right.", "quantities": [{"quantity": "Al 2p3/2 binding energy from the Fermi level, in eV", "methods_and_checks": ["Plane-wave PAW DFT in VASP 6.6.1, as the difference of total energies with and without a core hole, corrected on a surface for the hole's periodic images. Each functional takes the same structure, which r²SCAN+rVV10 in our DFT code relaxed, mostly from a learned potential's proposal. Each element's binding energies are tied to one measured line, so the functionals' agreement on their size shows little, and it's their changes between members that test them. The runs have a frozen core, and on our test molecules r²SCAN's 2p shifts of Al, Si, P and S were on average 6 to 7% larger than all-electron PySCF's, by up to 0.6 eV, and some metals' were off by as large a share or more. A small shift whose initial- and final-state parts nearly cancel can be off by a larger one. A member with unlike atoms of an element gives the sort that its note names. Unless the quantity names an element, that atom can be of another element from one member to the next, as the one that binds comes first. Outside metals each face has its own zero, its vacuum level, so a change of binding energy between faces includes that of their potentials, and spectra wouldn't show it as it stands. Members can differ in their site and coverage, and their own records have the known errors."], "members": [{"member": "bare Cu(111)", "note": "2p3/2 of Al in C3H11AlN, bonded to 2 H and N, and to 3 Cu of the surface; its sort is unchecked against measurements", "r²SCAN": 72.98, "RPBE": 73.02, "PBEsol": 72.94}, {"member": "bare Mo(110)", "note": "2p3/2 of Al in C3H11AlN, bonded to 2 H and N, and to 3 Mo of the surface; its sort is unchecked against measurements", "r²SCAN": 72.94, "RPBE": 73.0, "PBEsol": 72.94}, {"member": "bare Ir(111)", "note": "2p3/2 of Al in C3H9AlN, bonded to N, and to 3 Ir of the surface; its sort is unchecked against measurements", "r²SCAN": 73.62, "RPBE": 73.62, "PBEsol": 73.52}], "agreement": {"margin": 0.1, "all methods": {"on_each_member's_sign": {"agree": 3, "disagree": 0}, "on_each_pair's_order": {"agree": 2, "disagree": 0, "too_close_to_tell": 1}}, "RPBE against r²SCAN": {"on_each_member's_sign": {"agree": 3, "disagree": 0}, "on_each_pair's_order": {"agree": 2, "disagree": 0, "too_close_to_tell": 1}, "mean_difference": 0.0333, "mean_absolute_difference_as_percent_of_the_mean_size": 0.0, "mean_absolute_difference_in_changes_between_members_as_percent_of_their_mean_size": 8.8}, "PBEsol against r²SCAN": {"on_each_member's_sign": {"agree": 3, "disagree": 0}, "on_each_pair's_order": {"agree": 2, "disagree": 0, "too_close_to_tell": 1}, "mean_difference": -0.0467, "mean_absolute_difference_as_percent_of_the_mean_size": 0.1, "mean_absolute_difference_in_changes_between_members_as_percent_of_their_mean_size": 14.7}}}, {"quantity": "shift from free AlH3(NMe3)'s Al bonded to 3 H and N, in eV", "methods_and_checks": ["Plane-wave PAW DFT in VASP 6.6.1, as the difference of total energies with and without a core hole, corrected on a surface for the hole's periodic images. Each functional takes the same structure, which r²SCAN+rVV10 in our DFT code relaxed, mostly from a learned potential's proposal. Each element's binding energies are tied to one measured line, so the functionals' agreement on their size shows little, and it's their changes between members that test them. The runs have a frozen core, and on our test molecules r²SCAN's 2p shifts of Al, Si, P and S were on average 6 to 7% larger than all-electron PySCF's, by up to 0.6 eV, and some metals' were off by as large a share or more. A small shift whose initial- and final-state parts nearly cancel can be off by a larger one. A member with unlike atoms of an element gives the sort that its note names. Unless the quantity names an element, that atom can be of another element from one member to the next, as the one that binds comes first. Outside metals each face has its own zero, its vacuum level, so a change of binding energy between faces includes that of their potentials, and spectra wouldn't show it as it stands. Members can differ in their site and coverage, and their own records have the known errors."], "members": [{"member": "bare Cu(111)", "note": "2p3/2 of Al in C3H11AlN, bonded to 2 H and N, and to 3 Cu of the surface; counted from free AlH3(NMe3)'s Al bonded to 3 H and N; its sort is unchecked against measurements", "r²SCAN": -0.65, "RPBE": -0.82, "PBEsol": -0.56}, {"member": "bare Mo(110)", "note": "2p3/2 of Al in C3H11AlN, bonded to 2 H and N, and to 3 Mo of the surface; counted from free AlH3(NMe3)'s Al bonded to 3 H and N; its sort is unchecked against measurements", "r²SCAN": -0.9, "RPBE": -1.01, "PBEsol": -0.75}, {"member": "bare Ir(111)", "note": "2p3/2 of Al in C3H9AlN, bonded to N, and to 3 Ir of the surface; counted from free AlH3(NMe3)'s Al bonded to 3 H and N; its sort is unchecked against measurements", "r²SCAN": 0.7, "RPBE": 0.52, "PBEsol": 0.73}], "agreement": {"margin": 0.1, "all methods": {"on_each_member's_sign": {"agree": 3, "disagree": 0}, "on_each_pair's_order": {"agree": 3, "disagree": 0}}, "RPBE against r²SCAN": {"on_each_member's_sign": {"agree": 3, "disagree": 0}, "on_each_pair's_order": {"agree": 3, "disagree": 0}, "mean_difference": -0.153, "mean_absolute_difference_as_percent_of_the_mean_size": 20.4, "mean_absolute_difference_in_changes_between_members_as_percent_of_their_mean_size": 4.4}, "PBEsol against r²SCAN": {"on_each_member's_sign": {"agree": 3, "disagree": 0}, "on_each_pair's_order": {"agree": 3, "disagree": 0}, "mean_difference": 0.09, "mean_absolute_difference_as_percent_of_the_mean_size": 12.0, "mean_absolute_difference_in_changes_between_members_as_percent_of_their_mean_size": 7.5}}}, {"quantity": "N 1s binding energy from the Fermi level, in eV", "methods_and_checks": ["Plane-wave PAW DFT in VASP 6.6.1, as the difference of total energies with and without a core hole, corrected on a surface for the hole's periodic images. Each functional takes the same structure, which r²SCAN+rVV10 in our DFT code relaxed, mostly from a learned potential's proposal. Each element's binding energies are tied to one measured line, so the functionals' agreement on their size shows little, and it's their changes between members that test them. The runs have a frozen core, and on our test molecules r²SCAN's 2p shifts of Al, Si, P and S were on average 6 to 7% larger than all-electron PySCF's, by up to 0.6 eV, and some metals' were off by as large a share or more. A small shift whose initial- and final-state parts nearly cancel can be off by a larger one. A member with unlike atoms of an element gives the sort that its note names. Unless the quantity names an element, that atom can be of another element from one member to the next, as the one that binds comes first. Outside metals each face has its own zero, its vacuum level, so a change of binding energy between faces includes that of their potentials, and spectra wouldn't show it as it stands. Members can differ in their site and coverage, and their own records have the known errors."], "members": [{"member": "bare Cu(111)", "note": "1s of N in C3H11AlN, bonded to 3 C and Al; its own record has a doubt; its sort is unchecked against measurements. With a hole in every cell the work function is under 2 eV, so the species probably draws too many electrons.", "r²SCAN": 401.4, "RPBE": 401.46, "PBEsol": 401.45}, {"member": "bare Mo(110)", "note": "1s of N in C3H11AlN, bonded to 3 C and Al; its own record has a doubt; its sort is unchecked against measurements. With a hole in every cell the work function is under 2 eV, so the species probably draws too many electrons.", "r²SCAN": 402.12, "RPBE": 402.11, "PBEsol": 402.13}, {"member": "bare Ir(111)", "note": "1s of N in C3H9AlN, bonded to 3 C and Al; its own record has a doubt; its sort is unchecked against measurements. With a hole in every cell the work function is under 2 eV, so the species probably draws too many electrons.", "r²SCAN": 402.4, "RPBE": 402.36, "PBEsol": 402.38}], "agreement": {"margin": 0.1, "all methods": {"on_each_member's_sign": {"agree": 3, "disagree": 0}, "on_each_pair's_order": {"agree": 3, "disagree": 0}}, "RPBE against r²SCAN": {"on_each_member's_sign": {"agree": 3, "disagree": 0}, "on_each_pair's_order": {"agree": 3, "disagree": 0}, "mean_difference": 0.00333, "mean_absolute_difference_as_percent_of_the_mean_size": 0.0, "mean_absolute_difference_in_changes_between_members_as_percent_of_their_mean_size": 10.0}, "PBEsol against r²SCAN": {"on_each_member's_sign": {"agree": 3, "disagree": 0}, "on_each_pair's_order": {"agree": 3, "disagree": 0}, "mean_difference": 0.0133, "mean_absolute_difference_as_percent_of_the_mean_size": 0.0, "mean_absolute_difference_in_changes_between_members_as_percent_of_their_mean_size": 7.0}}}, {"quantity": "shift from free AlH3(NMe3)'s N bonded to 3 C and Al, in eV", "methods_and_checks": ["Plane-wave PAW DFT in VASP 6.6.1, as the difference of total energies with and without a core hole, corrected on a surface for the hole's periodic images. Each functional takes the same structure, which r²SCAN+rVV10 in our DFT code relaxed, mostly from a learned potential's proposal. Each element's binding energies are tied to one measured line, so the functionals' agreement on their size shows little, and it's their changes between members that test them. The runs have a frozen core, and on our test molecules r²SCAN's 2p shifts of Al, Si, P and S were on average 6 to 7% larger than all-electron PySCF's, by up to 0.6 eV, and some metals' were off by as large a share or more. A small shift whose initial- and final-state parts nearly cancel can be off by a larger one. A member with unlike atoms of an element gives the sort that its note names. Unless the quantity names an element, that atom can be of another element from one member to the next, as the one that binds comes first. Outside metals each face has its own zero, its vacuum level, so a change of binding energy between faces includes that of their potentials, and spectra wouldn't show it as it stands. Members can differ in their site and coverage, and their own records have the known errors."], "members": [{"member": "bare Cu(111)", "note": "1s of N in C3H11AlN, bonded to 3 C and Al; counted from free AlH3(NMe3)'s N bonded to 3 C and Al; its own record has a doubt; its sort is unchecked against measurements. With a hole in every cell the work function is under 2 eV, so the species probably draws too many electrons.", "r²SCAN": -0.31, "RPBE": -0.45, "PBEsol": -0.33}, {"member": "bare Mo(110)", "note": "1s of N in C3H11AlN, bonded to 3 C and Al; counted from free AlH3(NMe3)'s N bonded to 3 C and Al; its own record has a doubt; its sort is unchecked against measurements. With a hole in every cell the work function is under 2 eV, so the species probably draws too many electrons.", "r²SCAN": 0.18, "RPBE": 0.03, "PBEsol": 0.17}, {"member": "bare Ir(111)", "note": "1s of N in C3H9AlN, bonded to 3 C and Al; counted from free AlH3(NMe3)'s N bonded to 3 C and Al; its own record has a doubt; its sort is unchecked against measurements. With a hole in every cell the work function is under 2 eV, so the species probably draws too many electrons.", "r²SCAN": 1.4, "RPBE": 1.2, "PBEsol": 1.32}], "agreement": {"margin": 0.1, "all methods": {"on_each_member's_sign": {"agree": 2, "disagree": 0, "too_close_to_tell": 1}, "on_each_pair's_order": {"agree": 3, "disagree": 0}}, "RPBE against r²SCAN": {"on_each_member's_sign": {"agree": 2, "disagree": 0, "too_close_to_tell": 1}, "on_each_pair's_order": {"agree": 3, "disagree": 0}, "mean_difference": -0.163, "mean_absolute_difference_as_percent_of_the_mean_size": 25.9, "mean_absolute_difference_in_changes_between_members_as_percent_of_their_mean_size": 3.5}, "PBEsol against r²SCAN": {"on_each_member's_sign": {"agree": 3, "disagree": 0}, "on_each_pair's_order": {"agree": 3, "disagree": 0}, "mean_difference": -0.0367, "mean_absolute_difference_as_percent_of_the_mean_size": 5.8, "mean_absolute_difference_in_changes_between_members_as_percent_of_their_mean_size": 4.1}}}, {"quantity": "C 1s binding energy from the Fermi level, in eV", "methods_and_checks": ["Plane-wave PAW DFT in VASP 6.6.1, as the difference of total energies with and without a core hole, corrected on a surface for the hole's periodic images. Each functional takes the same structure, which r²SCAN+rVV10 in our DFT code relaxed, mostly from a learned potential's proposal. Each element's binding energies are tied to one measured line, so the functionals' agreement on their size shows little, and it's their changes between members that test them. The runs have a frozen core, and on our test molecules r²SCAN's 2p shifts of Al, Si, P and S were on average 6 to 7% larger than all-electron PySCF's, by up to 0.6 eV, and some metals' were off by as large a share or more. A small shift whose initial- and final-state parts nearly cancel can be off by a larger one. A member with unlike atoms of an element gives the sort that its note names. Unless the quantity names an element, that atom can be of another element from one member to the next, as the one that binds comes first. Outside metals each face has its own zero, its vacuum level, so a change of binding energy between faces includes that of their potentials, and spectra wouldn't show it as it stands. Members can differ in their site and coverage, and their own records have the known errors."], "members": [{"member": "bare Cu(111)", "note": "1s of C in C3H11AlN, bonded to 3 H and N; its own record has a doubt; its sort is unchecked against measurements. With a hole in every cell the work function is under 2 eV, so the species probably draws too many electrons.", "r²SCAN": 286.99, "RPBE": 286.94, "PBEsol": 286.84}, {"member": "bare Mo(110)", "note": "1s of C in C3H11AlN, bonded to 3 H and N; its own record has a doubt; its sort is unchecked against measurements. With a hole in every cell the work function is under 2 eV, so the species probably draws too many electrons.", "r²SCAN": 287.57, "RPBE": 287.44, "PBEsol": 287.37}, {"member": "bare Ir(111)", "note": "1s of C in C3H9AlN, bonded to 3 H and N; its own record has a doubt; its sort is unchecked against measurements. With a hole in every cell the work function is under 2 eV, so the species probably draws too many electrons.", "r²SCAN": 287.74, "RPBE": 287.6, "PBEsol": 287.53}], "agreement": {"margin": 0.1, "all methods": {"on_each_member's_sign": {"agree": 3, "disagree": 0}, "on_each_pair's_order": {"agree": 3, "disagree": 0}}, "RPBE against r²SCAN": {"on_each_member's_sign": {"agree": 3, "disagree": 0}, "on_each_pair's_order": {"agree": 3, "disagree": 0}, "mean_difference": -0.107, "mean_absolute_difference_as_percent_of_the_mean_size": 0.0, "mean_absolute_difference_in_changes_between_members_as_percent_of_their_mean_size": 12.0}, "PBEsol against r²SCAN": {"on_each_member's_sign": {"agree": 3, "disagree": 0}, "on_each_pair's_order": {"agree": 3, "disagree": 0}, "mean_difference": -0.187, "mean_absolute_difference_as_percent_of_the_mean_size": 0.1, "mean_absolute_difference_in_changes_between_members_as_percent_of_their_mean_size": 8.0}}}, {"quantity": "shift from free AlH3(NMe3)'s C bonded to 3 H and N, in eV", "methods_and_checks": ["Plane-wave PAW DFT in VASP 6.6.1, as the difference of total energies with and without a core hole, corrected on a surface for the hole's periodic images. Each functional takes the same structure, which r²SCAN+rVV10 in our DFT code relaxed, mostly from a learned potential's proposal. Each element's binding energies are tied to one measured line, so the functionals' agreement on their size shows little, and it's their changes between members that test them. The runs have a frozen core, and on our test molecules r²SCAN's 2p shifts of Al, Si, P and S were on average 6 to 7% larger than all-electron PySCF's, by up to 0.6 eV, and some metals' were off by as large a share or more. A small shift whose initial- and final-state parts nearly cancel can be off by a larger one. A member with unlike atoms of an element gives the sort that its note names. Unless the quantity names an element, that atom can be of another element from one member to the next, as the one that binds comes first. Outside metals each face has its own zero, its vacuum level, so a change of binding energy between faces includes that of their potentials, and spectra wouldn't show it as it stands. Members can differ in their site and coverage, and their own records have the known errors."], "members": [{"member": "bare Cu(111)", "note": "1s of C in C3H11AlN, bonded to 3 H and N; counted from free AlH3(NMe3)'s C bonded to 3 H and N; its own record has a doubt; its sort is unchecked against measurements. With a hole in every cell the work function is under 2 eV, so the species probably draws too many electrons.", "r²SCAN": -0.3, "RPBE": -0.51, "PBEsol": -0.35}, {"member": "bare Mo(110)", "note": "1s of C in C3H11AlN, bonded to 3 H and N; counted from free AlH3(NMe3)'s C bonded to 3 H and N; its own record has a doubt; its sort is unchecked against measurements. With a hole in every cell the work function is under 2 eV, so the species probably draws too many electrons.", "r²SCAN": 0.06, "RPBE": -0.18, "PBEsol": 0.01}, {"member": "bare Ir(111)", "note": "1s of C in C3H9AlN, bonded to 3 H and N; counted from free AlH3(NMe3)'s C bonded to 3 H and N; its own record has a doubt; its sort is unchecked against measurements. With a hole in every cell the work function is under 2 eV, so the species probably draws too many electrons.", "r²SCAN": 1.16, "RPBE": 0.9, "PBEsol": 1.07}], "agreement": {"margin": 0.1, "all methods": {"on_each_member's_sign": {"agree": 2, "disagree": 0, "too_close_to_tell": 1}, "on_each_pair's_order": {"agree": 3, "disagree": 0}}, "RPBE against r²SCAN": {"on_each_member's_sign": {"agree": 2, "disagree": 0, "too_close_to_tell": 1}, "on_each_pair's_order": {"agree": 3, "disagree": 0}, "mean_difference": -0.237, "mean_absolute_difference_as_percent_of_the_mean_size": 46.7, "mean_absolute_difference_in_changes_between_members_as_percent_of_their_mean_size": 3.4}, "PBEsol against r²SCAN": {"on_each_member's_sign": {"agree": 2, "disagree": 0, "too_close_to_tell": 1}, "on_each_pair's_order": {"agree": 3, "disagree": 0}, "mean_difference": -0.0633, "mean_absolute_difference_as_percent_of_the_mean_size": 12.5, "mean_absolute_difference_in_changes_between_members_as_percent_of_their_mean_size": 2.7}}}, {"quantity": "shift from the substrate's own line, of a surface atom that the species has changed, in eV", "methods_and_checks": ["Plane-wave PAW DFT in VASP 6.6.1, as the difference of total energies with and without a core hole, corrected on a surface for the hole's periodic images. Each functional takes the same structure, which r²SCAN+rVV10 in our DFT code relaxed, mostly from a learned potential's proposal. Each element's binding energies are tied to one measured line, so the functionals' agreement on their size shows little, and it's their changes between members that test them. The runs have a frozen core, and on our test molecules r²SCAN's 2p shifts of Al, Si, P and S were on average 6 to 7% larger than all-electron PySCF's, by up to 0.6 eV, and some metals' were off by as large a share or more. A small shift whose initial- and final-state parts nearly cancel can be off by a larger one. A member with unlike atoms of an element gives the sort that its note names. Unless the quantity names an element, that atom can be of another element from one member to the next, as the one that binds comes first. Outside metals each face has its own zero, its vacuum level, so a change of binding energy between faces includes that of their potentials, and spectra wouldn't show it as it stands. Members can differ in their site and coverage, and their own records have the known errors."], "members": [{"member": "bare Cu(111)", "note": "2p3/2 of surface Cu bonded to H and 9 Cu, and to Al of the species; its sort is unchecked against measurements", "r²SCAN": 0.31, "RPBE": 0.31, "PBEsol": 0.33}, {"member": "bare Mo(110)", "note": "3d5/2 of surface Mo bonded to H and 10 Mo, and to Al of the species; its sort is unchecked against measurements", "r²SCAN": -0.26, "RPBE": -0.26, "PBEsol": -0.27}, {"member": "bare Ir(111)", "note": "4f7/2 of surface Ir bonded to H and 9 Ir, and to Al of the species; its sort is unchecked against measurements", "r²SCAN": -0.09, "RPBE": -0.11, "PBEsol": -0.13}], "agreement": {"margin": 0.1, "all methods": {"on_each_member's_sign": {"agree": 2, "disagree": 0, "too_close_to_tell": 1}, "on_each_pair's_order": {"agree": 3, "disagree": 0}}, "RPBE against r²SCAN": {"on_each_member's_sign": {"agree": 2, "disagree": 0, "too_close_to_tell": 1}, "on_each_pair's_order": {"agree": 3, "disagree": 0}, "mean_difference": -0.00667, "mean_absolute_difference_as_percent_of_the_mean_size": 3.0, "mean_absolute_difference_in_changes_between_members_as_percent_of_their_mean_size": 3.5}, "PBEsol against r²SCAN": {"on_each_member's_sign": {"agree": 2, "disagree": 0, "too_close_to_tell": 1}, "on_each_pair's_order": {"agree": 3, "disagree": 0}, "mean_difference": -0.01, "mean_absolute_difference_as_percent_of_the_mean_size": 10.6, "mean_absolute_difference_in_changes_between_members_as_percent_of_their_mean_size": 10.5}}}]}